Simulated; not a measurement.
{"formula": "CsInCl4", "space_group": "I4_1/a", "property": "band gap", "method": {"name": "HSE06, without phonons or spin–orbit coupling, but for the values that name the coupling", "program": "dft"}, "structure": {"origin_choice": 2, "cell": {"a": 7.247, "c": 15.784}, "sites": [["Cs", "4a", 0, 0.25, 0.125], ["In", "4b", 0, 0.25, 0.625], ["Cl", "16f", 0.1527, 0.0249, 0.7095]], "relaxed_in": "r²SCAN+rVV10", "starting_structure": "a calculated one from the Open Quantum Materials Database"}, "values": {"band_gap_eV": 5.28, "gap_type": "direct", "valence_top_at": "Γ", "conduction_bottom_at": "Γ", "least_direct_gap_eV": 5.28, "band_gap_with_spin_orbit_eV": 5.26}, "ground_state": {"method": "r²SCAN+rVV10", "program": "dft", "energy_above_hull_meV_per_atom": 64, "band_gap_eV": 4.4, "magnetic_order": "none"}, "notes_on_the_results": {"notes": ["The gap with spin–orbit coupling is HSE06's, less the 0.02 eV that the coupling takes from the gap in r²SCAN on this structure.", "The remaining notes are on the crystal's structure and ground state.", "Another structure of this formula, one built by analogy with a form of CsInI₄, in space group P2_1/c, lies 9 meV per atom below the crystal."], "on_the_method": {"known_error": "In our tests on ten ionic halides to which it gave 4 to 6 eV, HSE06 was 1.1 to 2.6 eV narrower than the measured band gap."}}, "run_times": {"this_property": ["HSE06 single point with band energies (12 atoms, 16 k-points, bands at 2 k-points): 14 s on 16 vCPUs (AMD EPYC).", "r²SCAN single point, 2 runs (12 atoms): 9 s (32 k-points) and 16 s (5×5×5 k-mesh) on 4 vCPUs (AMD EPYC).", "r²SCAN single point with band energies, 2 runs (12 atoms, 32 k-points): 8 s (bands at 3 k-points) and 15 s (bands at 24 k-points) on 4 vCPUs (AMD EPYC).", "r²SCAN+SOC single point with band energies (12 atoms, 32 k-points, with a search for the band edges over many further k-points): 14 s on 16 vCPUs (AMD EPYC).", "Together these used 11 vCPU-minutes.", "Of these, the runs added for a study of the band edges with spin–orbit coupling (methods run: r²SCAN, r²SCAN+SOC) used 6.9 vCPU-minutes.", "A calculation may also rest on runs that weren't added for it."]}}